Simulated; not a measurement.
{"formula": "Mn3Al10", "space_group": "P6_3/mmc", "property": "lattice thermal conductivity", "of": {"temperature_K": 300}, "method": {"name": "the phonons' Boltzmann equation with three-phonon, four-phonon and isotope scattering but none by electrons or spins, and wave-like tunnelling between branches, on forces from r²SCAN", "program": "The DFT code, phono3py 4.13 and FourPhonon 1.3, with our own scripts for the force constants", "known_error": "In our test on six metals, against the lattice's part in published calculations that have the electrons' scattering, three came within 15% and three were about 2 to 4 times too high, and four carbides and nitrides that we checked for their high values were 4 to 9 times too high."}, "notes": ["The conductivity is a mean over directions, for the perfect lattice as it is at 0 K, whether or not that survives to this temperature.", "The force constants were fitted to the forces in 46 randomly displaced supercells, without the long-range forces of Born charges, which need a gap.", "The forces are those of the antiferromagnetic state that was calculated, at 0 K. Heat that the spins carry is left out, and so is their scattering of phonons. That scattering would lower the lattice's part, above all where the spins are disordered.", "In r²SCAN the crystal has no gap, or one of under 0.1 eV. Heat that electrons carry, which is most of a good metal's, is left out, and so is their scattering of phonons. In our test, InAs, InSb and black phosphorus, whose calculated gaps are under 0.1 eV, came within 13% of their measured conductivities. Cu, TiC and θ-TaN came within 15% of the lattice's part in published calculations that have that scattering, but W was 4 times as high. Al was about 2 to 3.5 times as high as published even without it. TiN, HfN, TaC and NbC, which were checked for their high values, were 4 to 9 times as high as published lattice parts.", "The strongest bonds set the cubic forces' share, which says little of a loosely held atom.", "The carriers' medians are weighted by the heat that each mode carries, and that of the free path needn't be the product of the other two. These medians follow whichever modes still carry the heat, so more scattering can raise them.", "Branches are counted from the lowest at each wavevector.", "The phonons' mesh has 245 wavevectors, and a listed mode's share of the heat is that of all its equivalent wavevectors together. The modes nearest Γ also stand for the longer waves that the mesh misses, so their shares, and those of the lowest frequencies, depend on the mesh.", "Tunnelling between branches is in the conductivity, and is left out of the shares of the heat and of the medians. Tunnelling isn't calculated again for any figure in grains, with one isotope or without four-phonon scattering.", "The grains' walls are taken to scatter every phonon.", "The heat capacity and the diffusivity too are the vibrations' alone.", "The supercells' electrons are smeared by 0.2 eV, which weakens any anomaly that comes from the Fermi surface.", "Wavevectors q are in the reciprocal axes of the conventional cell.", "The remaining notes are on the crystal's structure and ground state.", "r²SCAN can give a metal moments that are too large, or that the real one lacks, and can choose the wrong order."], "structure": {"cell": {"a": 7.517, "c": 7.863}, "sites": [["Mn", "6h", 0.1173, 0.2346, 0.25], ["Al", "2a", 0, 0, 0], ["Al", "6h", 0.4574, 0.9148, 0.25], ["Al", "12k", 0.2041, 0.4082, 0.5632]], "relaxed_in": "r²SCAN", "starting_structure": "a calculated one from the Materials Project"}, "values": {"conductivity_W_per_m_K": 6.0, "conductivity_by_axis_W_per_m_K": {"a": 5.9, "b": 5.9, "c": 6.0}, "isotopically_pure_conductivity_W_per_m_K": 6.0, "conductivity_in_100_nm_grains_W_per_m_K": 4.4, "lattice_thermal_diffusivity_mm2_per_s": 2.4, "isochoric_heat_capacity_MJ_per_m3_K": 2.47, "heat_carriers": {"median_free_path_nm": 28, "median_speed_km_per_s": 4.0, "median_lifetime_ps": 6.5, "percent_of_heat_capacity_that_carries_half_the_heat": 0.92}, "frequency_below_which_heat_is_carried_cm-1": {"50%": 89, "90%": 204}, "percent_of_heat_by_frequency_cm-1": {"0 to 50": 15, "50 to 75": 20, "75 to 100": 20, "100 to 125": 17, "125 to 150": 6, "150 to 175": 7, "175 to 200": 4, "200 to 225": 4, "225 to 250": 3, "over 250": 4}, "percent_of_heat_by_branch": {"1": 19, "2": 20, "3": 30, "4": 3, "5": 5, "6": 2, "7 to 78": 22}, "modes_that_carry_the_most_heat": [{"branch": 3, "at": "q = (1/7, 0, 0)", "equivalent_wavevectors": 6, "frequency_cm-1": 54, "speed_km_per_s": 7.3, "lifetime_ps": 20, "percent_of_heat": 8.2}, {"branch": 3, "at": "q = (1/7, 0, 1/5)", "equivalent_wavevectors": 12, "frequency_cm-1": 77, "speed_km_per_s": 6.6, "lifetime_ps": 10, "percent_of_heat": 6.8}, {"branch": 1, "at": "q = (1/7, 0, 0)", "equivalent_wavevectors": 6, "frequency_cm-1": 32, "speed_km_per_s": 4.2, "lifetime_ps": 26, "percent_of_heat": 3.7}, {"branch": 3, "at": "q = (1/7, 1/7, 1/5)", "equivalent_wavevectors": 12, "frequency_cm-1": 105, "speed_km_per_s": 6.2, "lifetime_ps": 7.4, "percent_of_heat": 3.4}, {"branch": 2, "at": "q = (1/7, 0, 1/5)", "equivalent_wavevectors": 12, "frequency_cm-1": 49, "speed_km_per_s": 4.2, "lifetime_ps": 11, "percent_of_heat": 3.1}, {"branch": 2, "at": "q = (1/7, 0, 0)", "equivalent_wavevectors": 6, "frequency_cm-1": 32, "speed_km_per_s": 4.3, "lifetime_ps": 21, "percent_of_heat": 3.0}, {"branch": 1, "at": "q = (1/7, 0, 1/5)", "equivalent_wavevectors": 12, "frequency_cm-1": 48, "speed_km_per_s": 4.1, "lifetime_ps": 11, "percent_of_heat": 2.9}, {"branch": 3, "at": "q = (2/7, 0, 1/5)", "equivalent_wavevectors": 12, "frequency_cm-1": 116, "speed_km_per_s": 5.9, "lifetime_ps": 6.2, "percent_of_heat": 2.4}], "heat_capacity_weighted_anharmonic_linewidth_percent_of_frequency": 0.83, "cubic_forces_at_classical_thermal_displacements_percent_of_harmonic": 15, "four_phonon_percent_of_heat_carrying_phonons_scattering": 6, "tunnelling_percent_of_conductivity": 6}, "ground_state": {"method": "r²SCAN", "program": "dft", "energy_above_hull_meV_per_atom": 0, "magnetic_order": "antiferromagnetic"}, "notes_on_the_results": {"notes": ["The conductivity would be 7% higher without four-phonon scattering, and unchanged in the relaxation-time approximation.", "Our own correction for the longest sound waves, which phono3py's mesh samples poorly, gives 13% of the conductivity.", "A separate calculation of its harmonic spectrum, by frozen waves, found no imaginary mode at its own wavevectors."]}, "run_times": {"this_property": ["Drawing of randomly displaced supercells: 2 s on 4 vCPUs (AMD EPYC).", "r²SCAN single point, 48 runs (spin-polarised): from 4.2 min (78 atoms, 24 k-points) to 32 min (130 atoms, 18 k-points) on 16 vCPUs, summing to 9.9 h.", "r²SCAN single point, 2 runs (130 atoms, 32 k-points, spin-polarised): 14 to 18 min each on 32 vCPUs (AMD EPYC).", "phono3py and FourPhonon, phonon Boltzmann transport with three-phonon scattering and randomly sampled four-phonon processes, after a fit of force constants to given forces (26 atoms, 245 three-phonon q-points): 3.1 min on 16 vCPUs (AMD EPYC).", "Together these used 176 vCPU-hours."]}}